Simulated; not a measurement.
{"material": "amorphous La₂O₃", "defect": "holes trapped by the film itself, singly and as a closed-shell pair", "method": "These results are calculated by density functional theory, in the hybrid HSE06 unless a key names another functional. The film is modelled by 6 periodic cells, with no surface, which were chosen from 9 for a low energy and a wide gap. First the learned potential PET-MAD-S 1.6 quenched them from the melt at about 400 K/ps, with springs to keep hot anions from pairing. r²SCAN then aged each by keeping whichever of over 100 local disturbances lowered it, and r²SCAN+rVV10 relaxed it to zero stress. Plain r²SCAN then relaxed its atoms once more. Each site is one cell, with the deepest trap that was found in it at each charge. A pair can lie elsewhere than a single carrier, or switch several bonds, so U needn't be one trap's. Our plane-wave PAW DFT code relaxed each charge at fixed volume and spin, first in r²SCAN (500 eV) from distorted starts and from the neighbouring charges' structures, and then in HSE06 (450 eV) from the best of those, at Γ. Spin–orbit coupling and zero-point motion are left out. Charged cells have Kumagai and Oba's correction, and vertical levels that of Gake et al., both in our own code, with the film's dielectric constants from perturbation theory in r²SCAN, at Γ in one to three of its cells.", "known_error": "In our tests, mostly on vacancies, H and main-group guests in oxides and nitrides, a site's thermodynamic level in HSE06 moved by 0.05 eV in VASP at the same structures (root mean square), by 0.2 in a cell four times as large, and by 0.2 with 60% more starts, which moved a mean of six sites by 0.1. Most hardly moved, and a few by 1 eV or more. Those starts moved HSE06's vertical levels by 0.4 eV, and formation energies in both HSE06 and r²SCAN by 0.2, apart from two sites in Si₃N₄. Where we compared them, HSE06's gaps of such cells lay from about 1.5 eV under measured ones (SiO₂ and AlN) to about 1 over (Nb₂O₅), so whether a level near an edge is in a real film's gap isn't settled.", "check_against_measurements": "In HSE06, eleven vertical levels in amorphous oxides were 0.9 eV from measured absorption, photoemission and detrapping energies (root mean square), which misses our bar of 0.6, though an absorption also has the attraction that these leave out. The error in a change was 1.2 eV, against 2.1 for predicting none. HSE06's thermodynamic levels in two silicate glasses failed against redox potentials in melts: under 80% of pairs were in order, and changes were worse than predicting none. A melt compensates each charge and these cells don't, and the errors follow the defect's charge, by about 1 eV for each unit.", "definitions": "A level is the Fermi level at which two relaxed charges are equal in energy, whatever barrier lies between them. A vertical level keeps the atoms of its first charge, and has no attraction between electron and hole. Each method's edges are its own highest filled and lowest empty levels of the same cell with nothing added. They can be tail states, and they and the film's own traps can lie on the miscoordinated atoms that a fast quench leaves. U is the level at which a charge gains an electron less that at which it loses one. A carrier counts as spread if under about half of it lies in a sphere of 15 atoms' volume. So small a cell can't hold a shallow, hydrogen-like state. A state with no unpaired electron is spin-restricted. Each method has its own state of each charge, which is the lowest that it found, except that one with a spread carrier has to be 0.7 eV lower to count. Charges that weren't tried can be lower, as the film itself can trap further carriers. A bond is any contact within 0.45 Å of the covalent radii's sum that no third atom bridges at over 80°.", "charges_tried": ["+2", "+1", "0"], "sites": 6, "levels": [{"charges": "+2/+1", "above_valence_edge_in_hse06_ev": {"mean": 1.73, "standard_deviation": 0.11, "sites": 6}, "below_conduction_edge_in_hse06_ev": {"mean": 3.03, "standard_deviation": 0.11, "sites": 6}, "above_valence_edge_by_site_in_hse06_ev": [1.75, 1.89, 1.56, 1.71, 1.79, 1.66], "above_valence_edge_in_r2scan_ev": {"mean": 0.8, "standard_deviation": 0.15, "sites": 6}}, {"charges": "+1/0", "above_valence_edge_in_hse06_ev": {"mean": 0.87, "standard_deviation": 0.08, "sites": 6}, "below_conduction_edge_in_hse06_ev": {"mean": 3.89, "standard_deviation": 0.16, "sites": 6}, "above_valence_edge_by_site_in_hse06_ev": [0.8, 0.92, 0.87, 0.78, 0.99, 0.87], "above_valence_edge_in_r2scan_ev": {"mean": 0.21, "standard_deviation": 0.07, "sites": 6}}, {"charges": "+2/0", "above_valence_edge_in_hse06_ev": {"mean": 1.3, "standard_deviation": 0.08, "sites": 6}, "below_conduction_edge_in_hse06_ev": {"mean": 3.46, "standard_deviation": 0.13, "sites": 6}, "above_valence_edge_by_site_in_hse06_ev": [1.27, 1.41, 1.21, 1.25, 1.39, 1.26], "above_valence_edge_in_r2scan_ev": {"mean": 0.51, "standard_deviation": 0.11, "sites": 6}}], "vertical_levels": [{"from_charge": "+1", "to_charge": "0", "above_valence_edge_in_hse06_ev": {"mean": 2.57, "standard_deviation": 0.11, "sites": 6}, "below_conduction_edge_in_hse06_ev": {"mean": 2.18, "standard_deviation": 0.13, "sites": 6}, "above_valence_edge_by_site_in_hse06_ev": [2.62, 2.58, 2.46, 2.56, 2.76, 2.47]}], "u_by_charge_in_hse06_ev": {"+1": {"mean": -0.85, "standard_deviation": 0.11, "sites": 6}}, "states_in_hse06": [{"charge": "+2", "sites_by_where_its_carriers_lie": {"bound": 6}, "sites_where_it_is_the_lowest_of_the_charges_tried_somewhere_in_the_gap": 6, "sites_by_unpaired_electrons": {"0": 6}, "sites_with_a_new_bond_between_anions": {"O–O": 6}}, {"charge": "+1", "sites_by_where_its_carriers_lie": {"bound": 6}, "sites_where_it_is_the_lowest_of_the_charges_tried_somewhere_in_the_gap": 0, "sites_by_unpaired_electrons": {"1": 6}, "sites_by_element_with_most_spin": {"O": 6}}, {"charge": "0", "sites_where_it_is_the_lowest_of_the_charges_tried_somewhere_in_the_gap": 6, "sites_by_unpaired_electrons": {"0": 6}}], "film": {"cells": 6, "atoms_in_a_cell": {"La": 42, "O": 63}, "atoms_of_all_its_cells_by_number_of_bonds_in_r2scan": {"La": {"5": 21, "6": 139, "7": 86, "8": 6}, "O": {"3": 15, "4": 277, "5": 82, "6": 4}}, "density_in_r2scan_rvv10_g_per_cm3": 6.2, "static_dielectric_constant_in_r2scan": 27.33, "electronic_dielectric_constant_in_r2scan": 4.31, "gap_in_hse06_ev": 4.76, "gap_in_r2scan_ev": 3.74}, "run_times": ["a batch of r²SCAN relaxations in our DFT code, 106 runs (105 atoms): 15 to 740 s each on 16 vCPUs (AMD EPYC, Intel Xeon).", "a batch of HSE06 relaxations in our DFT code, 38 runs (105 atoms): 51 to 2,854 s each on 16 vCPUs (AMD EPYC).", "a batch of HSE06 single points in our DFT code, 6 runs (105 atoms): 43 to 159 s each on 16 vCPUs (AMD EPYC, Intel Xeon)."]}